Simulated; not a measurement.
{"formula": "Ac5O4(TeO3)2I3", "space_group": "C2/m", "property": "electric field gradients and quadrupole couplings", "method": {"name": "r²SCAN", "program": "dft", "known_error": "In our tests on 74 crystals, 83 quadrupole couplings of various elements lay typically 10% from the measured ones, and within 25% four times in five, though small ones can be far off."}, "notes": ["The gradients are for atoms at rest. Vzz is the tensor's principal value of largest size. A coupling is the size of eQVzz/h, for the isotope's tabulated quadrupole moment Q (Stone, IAEA, INDC(NDS)-0833, 2021). A site's number counts its element's sites in the structure's order.", "Spin–orbit coupling is left out, which can move the gradients at and beside Te and I. In our tests it moved some heavy elements' by next to nothing, and Bi's in Bi₂Se₃ by over half.", "The remaining notes are on the crystal's structure and ground state.", "The gap in r²SCAN is typically 20 to 30% too narrow, by our tests.", "With spin–orbit coupling a gap in r²SCAN is usually too narrow, so it needn't be nearer the real one than the gap without."], "caution": "Some of these results are doubtful; see the notes after them.", "structure": {"cell": {"a": 13.592, "b": 5.957, "c": 11.226, "beta": 95.26}, "sites": [["Ac", "2a", 0, 0, 0], ["Ac", "4i", 0.2986, 0, 0.1017], ["Ac", "4i", 0.3814, 0, 0.7753], ["Te", "4i", 0.0701, 0, 0.6994], ["I", "2d", 0, 0.5, 0.5], ["I", "4i", 0.1912, 0, 0.3786], ["O", "4i", 0.2008, 0, 0.7637], ["O", "8j", 0.0352, 0.2343, 0.8029], ["O", "8j", 0.1498, 0.2535, 0.0568]], "relaxed_in": "r²SCAN", "starting_structure": "a guess, made by putting other elements into another crystal's structure, and relaxing or resizing it with learned potentials"}, "values": {"sites": {"Ac1": {"Vzz_1e21_V_per_m2": -27.9, "asymmetry": 0.11}, "Ac2": {"Vzz_1e21_V_per_m2": 17.4, "asymmetry": 0.41}, "Ac3": {"Vzz_1e21_V_per_m2": -32.0, "asymmetry": 0.71}, "Te": {"Vzz_1e21_V_per_m2": -46.4, "asymmetry": 0.15}, "I1": {"Vzz_1e21_V_per_m2": -8.95, "asymmetry": 0.89, "Vzz_axis": "at 74° to its shortest bond (to Ac)", "isotope": "127I", "quadrupole_coupling_size_MHz": 149, "highest_NQR_line_MHz": 40.1}, "I2": {"Vzz_1e21_V_per_m2": 1.37, "asymmetry": 0.9, "Vzz_axis": "at 80° to its shortest bond (to Ac)", "isotope": "127I", "quadrupole_coupling_size_MHz": 22.9, "highest_NQR_line_MHz": 6.15}, "O1": {"Vzz_1e21_V_per_m2": 9.91, "asymmetry": 0.26, "isotope": "17O", "quadrupole_coupling_size_MHz": 6.14, "highest_NQR_line_MHz": 1.82}, "O2": {"Vzz_1e21_V_per_m2": 10.4, "asymmetry": 0.14, "isotope": "17O", "quadrupole_coupling_size_MHz": 6.46, "highest_NQR_line_MHz": 1.93}, "O3": {"Vzz_1e21_V_per_m2": -1.1, "asymmetry": 0.84, "isotope": "17O", "quadrupole_coupling_size_MHz": 0.684, "highest_NQR_line_MHz": 0.186}}}, "ground_state": {"method": "r²SCAN", "program": "dft", "energy_above_hull_meV_per_atom": 0, "magnetic_order": "none"}, "notes_on_the_results": {"notes": ["By Löwdin's projections, I1's p orbital along the axis of Vzz holds 1.87 electrons, and the two across it 1.80 each on average; I2's p orbital along the axis of Vzz holds 1.79 electrons, and the two across it 1.77 each on average. These counts move charge from anions to cations, so they compare only between sites with like neighbours, and to about 0.03 electron. In our tests an imbalance of under 0.2 electron followed the gradient poorly.", "We haven't compared a gradient at Ac1, Ac2 and Ac3 with measurement, so the known error doesn't cover it.", "Where the asymmetry is near 1, Vzz's sign and axis say little."]}, "run_times": {"this_property": ["r²SCAN single point with electric field gradients (20 atoms, 98 k-points): 41 s on 16 vCPUs (Intel Xeon).", "r²SCAN single point (20 atoms, 98 k-points): 57 s on 16 vCPUs (Intel Xeon).", "Together these used 26 vCPU-minutes."]}}